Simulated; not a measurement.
{"film": "amorphous In–Zn oxide (In:Zn = 1:1)", "defect": "one H in an oxygen vacancy", "method": "Plane-wave PAW DFT in VASP 6.6.1, with the potentials In_d, Ga_d_GW, Zn, O and H, at 450 eV, in a periodic amorphous cell of about 72 metal atoms, made self-consistent at the one k-point (¼, ¼, ¼). Each run begins with a rough one in PBEsol, which in a charged cell gives a BRMIX warning, as it starts from neutral atoms. Every run is a single point at a structure that r²SCAN relaxed in our DFT code, in a cell that a learned potential had quenched. A defect's structure is a minimum from a search about one site. It needn't be the lowest there, nor its charge the stable one. The cell has one defect for about 100 O, and a uniform background cancels any charge. Its O are matched to the perfect film's by the least movement, which also names any vacant site, and a distance from the defect is from the nearest of that site and its H. r²SCAN and LAK are meta-GGAs, and HSE06 is a screened hybrid. A shift is a core electron's binding energy, as XPS sees it, less its element's mean in the perfect cell. An initial-state shift has no hole, and is that of the depth of r²SCAN's 1s level, for the metals too. A shift with the hole comes from the cost in total energy of taking an electron from one atom's O 1s, In 3d, Ga 2p or Zn 2p shell and out of the cell, while the valence electrons relax, without spin, and the atoms and the other core electrons are held. That cost less the 1s level's depth is set against its mean over eight O, or two atoms of that metal, drawn at random from the perfect cell, and the difference is added to the initial-state shift. A defect's cell is aligned with the perfect one on the levels of the half of the atoms that lie furthest from the defect. The atoms described are any hydroxyl's O, the nearest metal to any H on metal and, where electrons are trapped, the nearby metal or pair of metals whose spheres gain most s electrons in r²SCAN. Beside an H, those must also match the metals that hold the electrons in our DFT code. If that leaves no O or no metal, the most changed one is added, which is that within 4 Å whose 1s level the defect moves most, up or down. In, Ga and Zn count as bonded to O within 2.65, 2.35 and 2.5 Å, and to H within 2.45, 2.2 and 2.25, and H to O within 1.3.", "film's_making": "The film is modelled by 7 cubic, periodic and stoichiometric cells of 162 atoms, with no surface and no hydrogen of their own. A learned potential cooled each from a melt, at 10 K/ps from 1,900 to 700 K, at no pressure. 5 more of this film's cells were dropped for beginning to crystallise. r²SCAN relaxed the cells to zero pressure, though a cube keeps a shear stress of about 1 GPa, and aged them: it put a vacancy (neutral, and +2) or a proton at each O, or a hydride beside each metal atom, relaxed, undid that and relaxed again, and kept any form that was over 0.04 eV lower with no O–O or metal–metal bond. A wider search can still find lower ones. A sputtered or ALD film isn't made so, and its structure may differ.", "known_errors": "An initial-state shift can have the wrong sign beside a defect: in our first 450 or so defects, r²SCAN's hole added 0.4 to 1.0 eV at a hydroxyl, and took 0.3 to 1.0 eV from a metal with trapped electrons, 0.2 ± 0.1 from a hydride's metal and 0.1 ± 0.2 from an O beside a vacancy. Beside a charged defect that was alone, with no free carriers, the shifts would be roughly 0.2 eV higher for each positive charge and lower for each negative one, which can be 100% of them, and that isn't added. The few drawn atoms leave the zero of the shifts with a hole unsure by about 0.04 eV, or 8% of a shift of 0.5 eV. In five defects' cells, a cutoff of 600 eV or four k-points moved r²SCAN's shifts by at most 0.01 eV, or 2% of their mean size. Between gases, such shifts were within about 5% of those of PySCF with all electrons, though each metal had only two or three gases. No larger cell was tried, and no second code has repeated a film.", "lab_check": "Against hydroxyls' measured O 1s shifts in eight crystalline hydroxides and oxyhydroxides, r²SCAN's were 14% (0.16 eV) off on average, mostly too small, which passes our bar of 25%. LAK's and HSE06's were 12% off. In amorphous InGaZnO₄, ZnGa₂O₄ and ZnAl₂O₄, seven separations of O 1s from a metal's line, less the same in that metal's own oxide, were 92% (0.23 eV) off in r²SCAN, which misses that bar, though the sources themselves scatter by 0.1 to 0.3 eV. The shifts of metal–metal bonds in GaSe and InSe had the right sign and were 33% too small, but are too few for a test. No shift at a vacancy or a hydride was checked.", "series": "XPS shifts: single H atoms in oxygen vacancies in amorphous In–Zn oxide (In:Zn = 1:1)", "cell": {"name": "cell 4, site 109", "atoms_with_no_defect": "In36 Zn36 O90", "side_Å": 12.76, "film's_density_g/cm³": 6.32}, "charge": "−1", "hydrogen_is": "H on metal", "metals_about_the_vacant_site_in_the_perfect_film": "In4", "atoms_within_4_Å_of_the_defect_or_described_below,_by_their_numbers_in_this_cell,_xyz_in_Å": "the vacant site: -0.44 -0.65 0.63; H 161: 0.00 0.00 0.00; In 20: -0.09 1.64 0.45; In 32: 0.78 -2.06 0.59; In 2: -0.98 -1.00 2.66; Zn 71: 0.82 0.03 -2.10; O 126: -2.63 -1.47 1.46; O 88: -0.92 -0.80 -2.18; In 3: -2.50 -1.14 -0.80; O 82: 1.78 -1.51 -1.17; O 156: -0.31 1.03 2.72; O 86: 0.20 2.03 -1.81; O 121: -2.72 0.98 -0.74; O 110: 1.54 2.75 1.13; O 147: 2.40 -0.28 2.38; O 83: 3.26 0.88 -0.52; O 93: -1.29 3.28 0.62; O 145: -2.69 -3.19 -0.55; In 31: -1.89 2.02 -2.35; O 97: -0.10 -2.78 3.57; O 154: 0.51 -4.25 0.05; Zn 57: 3.69 -0.93 -0.72; In 1: 3.23 1.62 1.49; O 89: 2.11 -3.23 2.13; Zn 69: -4.31 -0.44 1.61", "about_this_form": ["In r²SCAN this form's highest filled level lies over the conduction edge or within 0.3 eV of it, so in a larger cell the band may take its electrons.", "Its H is bonded as at charge +1, and metals nearby trap the two further electrons. Except in Ga-rich films with no In, such forms nearly always lie over their site's form at +1 in HSE06, even with the Fermi level at the conduction edge."], "atoms": [{"line": "O 1s of atom 147", "is": "the most changed O within 4 Å", "neighbours_(and_how_many_O_each_metal_has)": "Zn at 2.05 Å (4 O), Zn at 2.07 Å (4 O), In at 2.26 Å (6 O), In at 2.37 Å (6 O)", "from_the_defect_Å": 3.35, "in_the_perfect_film": "Zn at 2.16 Å (4 O), Zn at 2.27 Å (4 O), In at 2.30 Å (5 O), In at 2.35 Å (6 O), In at 2.40 Å (6 O)", "moved_from_there_Å": 0.3, "initial-state_shift_in_r²SCAN_eV": -0.53, "of_which_the_change_from_the_perfect_film_eV": -0.59, "shift_with_the_hole_eV": {"r²SCAN": -0.73, "LAK": -0.74, "HSE06": -0.78}}, {"line": "In 3d of atom 20", "is": "the nearest metal to an H on metal", "neighbours": "O at 2.04, 2.09, 2.31 and 2.37 Å; H at 1.70 Å; nearest metal Zn at 3.14 Å", "from_the_defect_Å": 1.7, "in_the_perfect_film": "O at 2.07, 2.12, 2.13, 2.21 and 2.29 Å; nearest metal In at 3.22 Å", "moved_from_there_Å": 0.24, "initial-state_shift_in_r²SCAN_eV": -0.04, "of_which_the_change_from_the_perfect_film_eV": -0.3, "shift_with_the_hole_eV": {"r²SCAN": -0.28, "LAK": -0.29, "HSE06": -0.35}}, {"line": "In 3d of atom 32", "is": "a metal with a share of the trapped electrons", "neighbours": "O at 2.10, 2.27 and 2.35 Å; H at 2.28 Å; nearest metal In at 2.92 Å", "from_the_defect_Å": 1.86, "in_the_perfect_film": "O at 2.06, 2.09, 2.18, 2.30 and 2.31 Å; nearest metal Zn at 2.93 Å", "moved_from_there_Å": 0.48, "s_electrons_gained_in_r²SCAN": 0.24, "initial-state_shift_in_r²SCAN_eV": 0.37, "of_which_the_change_from_the_perfect_film_eV": -0.29, "shift_with_the_hole_eV": {"r²SCAN": -0.34, "LAK": -0.34, "HSE06": -0.41}}, {"line": "In 3d of atom 2", "is": "a metal with a share of the trapped electrons", "neighbours": "O at 2.10, 2.13, 2.19 and 2.21 Å; nearest metal Zn at 2.91 Å", "from_the_defect_Å": 2.13, "in_the_perfect_film": "O at 2.07, 2.11, 2.15, 2.16 and 2.25 Å; nearest metal Zn at 2.90 Å", "moved_from_there_Å": 0.38, "s_electrons_gained_in_r²SCAN": 0.05, "initial-state_shift_in_r²SCAN_eV": 0.41, "of_which_the_change_from_the_perfect_film_eV": 0.07, "shift_with_the_hole_eV": {"r²SCAN": -0.1, "LAK": -0.14, "HSE06": -0.14}}], "other_atoms_within_4_Å": {"columns": "the atom (and its neighbours), its distance from the defect in Å, its initial-state shift in r²SCAN, and the change in that from the perfect film, in eV", "rows": ["Zn 71 (4 O) 2.25 -0.04 0.02", "O 126 (In3Zn) 2.49 0.23 0.13", "O 88 (In2Zn) 2.50 -0.50 -0.02", "In 3 (6 O) 2.55 0.05 0.09", "O 82 (InZn3) 2.61 0.02 -0.09", "O 156 (In2Zn2) 2.69 0.21 -0.21", "O 86 (In3Zn) 2.73 -0.12 -0.41", "O 121 (In3) 2.98 -0.46 -0.21", "O 110 (In3) 3.35 -0.17 -0.12", "O 83 (In2Zn) 3.42 -0.63 -0.04", "O 93 (In4) 3.58 -0.23 0.03", "O 145 (In3Zn) 3.60 0.12 -0.01", "In 31 (5 O) 3.63 0.15 -0.09", "O 97 (In3Zn) 3.65 -0.13 -0.38", "O 154 (In3Zn) 3.77 -0.02 -0.08", "Zn 57 (4 O) 3.87 -0.21 -0.07", "In 1 (6 O) 3.90 -0.33 -0.14", "O 89 (In3Zn) 3.92 0.14 -0.35", "Zn 69 (4 O) 4.00 -0.40 0.12"]}, "initial-state_shifts_in_r²SCAN_of_the_cell's_89_O": {"mean_change_from_the_perfect_film_of_the_14_within_4_Å_eV": -0.17, "greatest_eV": {"here": 0.56, "at_the_same_sites_in_the_perfect_film": 0.66}, "number_over_+0.8_eV": {"here": 0, "at_the_same_sites_in_the_perfect_film": 0}}, "rough_addition_to_the_shifts_beside_the_defect_if_it_were_alone,_with_no_background_or_free_carriers,_as_a_point_charge_in_the_film's_calculated_static_permittivity_eV": -0.18, "mean_seconds_for_one_hole_on_16_vCPUs,_with_the_last_two_starting_from_r²SCAN's_orbitals": {"the start in PBEsol": 214, "r²SCAN": 454, "LAK": 503, "HSE06": 2342}, "run_times": ["r²SCAN ground state, with core levels and field gradients, in VASP, 2 runs (162 atoms): 422 to 439 s each on 16 vCPUs (AMD EPYC, Intel Xeon).", "single points with a core hole in r²SCAN, then LAK, then HSE06, in VASP, 4 runs (162 atoms): 3,068 to 3,943 s each on 16 vCPUs (AMD EPYC).", "LAK ground state, with core levels and field gradients, in VASP (162 atoms): 834 s on 16 vCPUs (Intel Xeon).", "HSE06 ground state, with core levels and field gradients, in VASP (162 atoms): 2,977 s on 16 vCPUs (AMD EPYC)."]}